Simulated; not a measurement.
{"formula": "K6U2Mo4O21", "space_group": "P-1", "property": "relaxed structure and formation energy", "method": {"name": "r²SCAN", "program": "dft", "known_error": "On compounds of Pa to Cm in our tests, with or without rVV10, it missed over 50 measured formation enthalpies by 0.07 to 0.08 eV per atom and 147 volumes by 2.2% on average."}, "notes": ["The values with spin–orbit coupling rest on a further run, with no atom moved. All the others leave it out. With Pa to Cm we haven't tested the coupling's effect on the formation energy against measurement, and it can differ much between functionals and between programs.", "The hull is built from a list of measured and predicted phases of these elements, in the same method. Most of those were relaxed by a learned potential and then loosely by DFT, which in a few left the potential's cell as it was.", "In our tests the cohesive energies of 22 transition metals missed by 0.4 eV per atom on average, and a compound carries its elements' errors in proportion.", "In our tests the cohesive energies of Th to Cm missed by up to 1 eV per atom.", "A label such as K1 counts that element's sites, in the structure's order.", "The formation energy is relative to bcc K, α-U, bcc Mo and O₂ molecules.", "Our list of phases has no other structure of this formula, so none was compared.", "Uranium has no stable isotope, so this crystal is radioactive.", "Where empty 5f levels set the gap, that in r²SCAN can be far narrower than a hybrid functional's, and we haven't tested it against measurement.", "With spin–orbit coupling a gap in r²SCAN is usually too narrow, so it needn't be nearer the real one than the gap without."], "caution": "Some of these results are doubtful; see the notes after them.", "values": {"formation_energy_eV_per_atom": -2.529, "energy_above_hull_meV_per_atom": 0, "cohesive_energy_eV_per_atom": 5.51, "band_gap_eV": 2.56, "gap_is_direct": true, "least_direct_gap_eV": 2.56, "density_g_per_cm3": 3.94, "volume_Å3_per_atom": 18.28, "magnetic_order": "none", "formation_energy_with_spin_orbit_eV_per_atom": -2.537, "band_gap_with_spin_orbit_eV": 2.16, "least_direct_gap_with_spin_orbit_eV": 2.17, "dimensions_of_bonding": 3, "is_polar": false, "nearest_neighbours_Å": {"Mo–O": 1.73, "U–O": 1.82, "K–O": 2.59}, "neighbours": {"K1": "8 O (5 at 2.65 to 2.82 and 3 at 3.32 to 3.49 Å)", "K2": "6 O at 2.59 to 2.77 Å [1 more O at 3.34 Å]", "K3": "9 O at 2.71 to 3.50 Å [1 more O at 4.02 Å]", "U": "7 O (2 at 1.82 and 5 at 2.15 to 2.48 Å, the nearest two 175° apart) [distorted UO₇ pentagonal bipyramid]", "Mo1 and Mo2": "4 O at 1.73 to 1.81 Å [MoO₄ tetrahedron, angles 106 to 113°]", "O1": "2 U at 2.15 Å (180° apart)", "O2": "1 U at 1.82 Å and 2 K at 2.69 and 2.74 Å", "O3 and O6": "1 Mo at 1.80 to 1.81 Å, 1 U at 2.39 to 2.40 Å and 1 K at 2.71 to 2.76 Å", "O4 and O7": "1 Mo at 1.75 to 1.76 Å and 3 K at 2.69 to 2.87 Å", "O5": "1 Mo at 1.73 Å and 2 K at 2.59 and 3.50 Å", "O8": "1 Mo at 1.74 Å and 3 K (1 at 2.65, 1 at 3.21 and 1 at 3.22 Å)", "O9": "1 U at 1.82 Å and 3 K (1 at 2.68, 1 at 2.71 and 1 at 3.22 Å)", "O10 and O11": "1 Mo at 1.79 Å, 1 U at 2.42 to 2.48 Å and 2 K (1 at 2.84 to 2.88 and 1 at 3.32 to 3.40 Å)"}, "shortest_distances_of_other_pairs_Å": {"U–Mo": 3.71, "K–Mo": 3.72, "K–K": 3.76, "K–U": 3.91}, "lowest_mixture_of_other_formulas": [{"formula": "K2Mo2O7", "space_group": "P-1", "share_of_atoms": 0.667, "formation_energy_eV_per_atom": -2.25, "structure_is_from": "the Materials Project"}, {"formula": "K2U2O7", "space_group": "P2_1", "share_of_atoms": 0.333, "formation_energy_eV_per_atom": -3.075, "structure_is_from": "the Materials Project"}], "energy_above_that_mixture_meV_per_atom": -4}, "measured": ["Measured at an unlisted temperature: a = 7.828 Å, b = 7.830 Å, c = 10.302 Å, α = 83.89°, β = 73.13° and γ = 80.34° (Krivovichev and Burns, The Canadian Mineralogist, 2001; COD 9004622). The relaxed volume is 1.5% larger. In the measured cell, the relaxed fractional coordinates put every atom within 0.09 Å of its measured place.", "Measured: volume 18.02 Å³/atom (diffraction)."], "structure": {"cell": {"a": 7.912, "b": 7.824, "c": 10.382, "alpha": 84.42, "beta": 72.15, "gamma": 80.91}, "sites": [["K", "2i", 0.163, 0.7949, 0.4744], ["K", "2i", 0.2747, 0.0954, 0.1626], ["K", "2i", 0.3938, 0.4315, 0.7757], ["U", "2i", 0.2189, 0.9835, 0.8155], ["Mo", "2i", 0.1501, 0.6502, 0.11], ["Mo", "2i", 0.3641, 0.2438, 0.4694], ["O", "1a", 0, 0, 0], ["O", "2i", 0.0736, 0.9391, 0.7203], ["O", "2i", 0.0868, 0.2815, 0.818], ["O", "2i", 0.1966, 0.1508, 0.4345], ["O", "2i", 0.1956, 0.4271, 0.1271], ["O", "2i", 0.2317, 0.7048, 0.9316], ["O", "2i", 0.2697, 0.7401, 0.1979], ["O", "2i", 0.2994, 0.4645, 0.4937], ["O", "2i", 0.3747, 0.0384, 0.8975], ["O", "2i", 0.4102, 0.141, 0.6195], ["O", "2i", 0.4375, 0.7763, 0.6722]], "relaxed_in": "r²SCAN", "before_relaxation": {"source": "a measured one from the Crystallography Open Database", "space_group": "P-1", "cell": {"a": 7.828, "b": 7.83, "c": 10.302, "alpha": 83.89, "beta": 73.13, "gamma": 80.34}, "sites": [["K", "2i", 0.1619, 0.794, 0.4706], ["K", "2i", 0.2735, 0.1026, 0.1579], ["K", "2i", 0.3928, 0.4322, 0.7778], ["U", "2i", 0.2168, 0.9842, 0.8143], ["Mo", "2i", 0.151, 0.6544, 0.1062], ["Mo", "2i", 0.3649, 0.2436, 0.466], ["O", "1a", 0, 0, 0], ["O", "2i", 0.069, 0.947, 0.718], ["O", "2i", 0.084, 0.282, 0.8188], ["O", "2i", 0.2, 0.153, 0.428], ["O", "2i", 0.202, 0.434, 0.126], ["O", "2i", 0.225, 0.703, 0.927], ["O", "2i", 0.272, 0.745, 0.193], ["O", "2i", 0.3, 0.462, 0.487], ["O", "2i", 0.373, 0.035, 0.898], ["O", "2i", 0.405, 0.145, 0.62], ["O", "2i", 0.436, 0.782, 0.668]]}}, "notes_on_the_results": {"notes": ["DFT reaches this structure both by itself and after a learned potential has taken the relaxation's first steps. No distortion of lower symmetry was looked for, except any that an order of spins or orbitals brings, so the crystal may be unstable against one.", "Through its 7 O, U shares corners with 1 U and 4 Mo. Through its 4 O, each Mo shares corners with 2 U. That count leaves out K.", "The relaxed crystal is itself among the listed phases, one from the Materials Project, and the Materials Project or the COD lists a sample in its space group.", "No moments survive from a start with parallel spins.", "The band gap is direct, at the zone-boundary point k = (0, 0.5, 0.5). The valence bands are as high at the zone-boundary point k = (0, 0, 0.5), to within 0.01 eV. Here k is in the reciprocal axes of the conventional cell.", "Its band edges weren't searched for again with spin–orbit coupling, so its gap with that may be too wide."]}, "run_times": {"relaxation_and_ground_state": ["The learned potential PET-OMat, first guess at the structure, which DFT may not use (33 atoms): 14 s on 4 vCPUs (AMD EPYC).", "r²SCAN single point, 3 runs (33 atoms): from 43 s to 52 s (both of those: 18 k-points, spin-polarised) on 16 vCPUs (AMD EPYC), summing to 2.4 min.", "r²SCAN single point (33 atoms, 12 k-points): 33 s on 4 vCPUs (AMD EPYC).", "r²SCAN relaxation, 2 runs (33 atoms): 63 s (12 k-points, 7 steps) and 3.1 min (18 k-points, 13 steps) on 16 vCPUs (AMD EPYC).", "r²SCAN single point with band energies, 2 runs (33 atoms, 18 k-points): 36 s (bands at 46 k-points) and 41 s (bands at 86 k-points) on 16 vCPUs (AMD EPYC).", "r²SCAN+SOC single point with band energies (33 atoms, 12 k-points, bands at 10 k-points): 3.1 min on 16 vCPUs (AMD EPYC).", "Together these used 3.0 vCPU-hours."]}}